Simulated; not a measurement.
{"material": "P4/nmm LaOCl(001) on Im-3m Nb(110)", "what": "A dielectric film's permittivity, and the inverse capacitance of its ideal interface, calculated in r²SCAN+rVV10", "check_against_measurements": "The interface capacitance from this method failed its check against measurements, so it is only an ideal, abrupt interface's and shouldn't be taken for a real device's. On six measured capacitors it did worse than guessing, being about 60 m²/F too low for two of amorphous Al₂O₃, for which sapphire stood in, and from 7 too low to 9 too high for the others. The permittivities were far better than guessing, but also missed the bars that were set beforehand: the static one through a few crystals with soft modes, and the electronic one narrowly.", "cell": {"method": "Both lattices are from r²SCAN+rVV10 in VASP, and the electrode is strained to fit the film. This is the pair's smallest fit, whose faces needn't be those that would grow. The learned potential PET-MAD, with D3's dispersion, relaxed 32 placings and chose the endings and how the two lie. r²SCAN+rVV10 in our DFT code then relaxed the stack to 0.01 eV/Å, within any symmetry that it nearly had, and with the electrode's last 3 Å held where that potential left it. The DFT runs have no spin. It wasn't searched for unstable modes, and nothing tests whether the two would react.", "film": {"bulk_lattice_lengths_A": [4.099, 4.099, 6.889], "atoms": 120, "thickness_between_outer_atoms_A": 33.0, "plane_at_the_interface_before_relaxing": "4 Cl"}, "electrode": {"bulk_lattice_lengths_A": [3.294, 3.294, 3.294], "atoms": 45, "thickness_between_outer_atoms_A": 9.5, "plane_at_the_interface_before_relaxing": "9 Nb", "strain_in_the_plane": "+1.6% and −4.2%"}, "shortest_distance_across": "2.58 Å, from the electrode's Nb to the film's Cl"}, "definitions": "The permittivity is along the film's normal. For a film of thickness t, 1/C per area is t/(ε ε₀) plus this one interface's inverse capacitance, and a capacitor's other interface adds its own. t counts from where the film would begin if all its atoms had the density of its middle, and each Å by which that plane is moved into the film adds 11.29/ε m²/F. A negative value only means that the film acts thinner than t. The added oxide thickness is the same quantity in Å of SiO₂. The electrode's imperfect screening is included. A small part of that, the Fermi level's rise within its bands, was worked out from its levels outside the program. Here t counts from 1.32 Å above the electrode's highest atom. Our DFT code's own output counts t from the input's dielectric_boundary, midway between the two sides, and lacks that small part, so it prints another value.", "with_relaxed_ions": {"method": "r²SCAN+rVV10, on 3×3 k-points with 0.15 eV of Gaussian smearing. A charged sheet over the film draws in 3×10¹² electrons per cm², and the values come from a straight line through the potential's change in the film. The ions relax in its field, at 0 K, with the film free along its normal and in shear but clamped in its plane. Constant forces cancel those that the first relaxation left.", "program": "Our DFT code (PAW, 500 eV)", "known_error": "The permittivity was a median of 4% from measurements at room temperature, on 39 crystals, but four of the five measured above 30 came out 18 to 110% too high. The inverse capacitance failed its check, and in trials on about 40 stacks a thicker film, a tighter relaxation or an electrode's finer k-mesh moved it by up to 0.8 m²/F, but for one that then fell into another structure.", "errors_from_the_lines_bend_and_any_leak_alone": {"permittivity": 0.03, "inverse_capacitance_m2_per_F": 0.06}, "static_permittivity": 10.5, "inverse_interface_capacitance_m2_per_F": -1.1, "added_oxide_thickness_A": -0.4}, "with_frozen_ions": {"method": "r²SCAN+rVV10, on 3×3 k-points with 0.15 eV of Gaussian smearing. A charged sheet over the film draws in 3×10¹² electrons per cm², and the values come from a straight line through the potential's change in the film. The ions are frozen.", "program": "Our DFT code (PAW, 500 eV)", "known_error": "The permittivity was 5% too high on average, against 36 measured crystals. This inverse capacitance wasn't compared with measurements. A k-mesh twice as fine moved it by up to 0.3 m²/F on ten electrodes. VASP repeated it within 0.5 on five of the six stacks that had a value in both codes.", "warnings": ["Some of these results are doubtful; see the notes after them."], "errors_from_the_lines_bend_and_any_leak_alone": {"permittivity": 0.004, "inverse_capacitance_m2_per_F": 0.05}, "electronic_permittivity": 3.95, "inverse_interface_capacitance_m2_per_F": -2.8, "added_oxide_thickness_A": -1.0, "notes_on_the_results": {"warnings": ["The gate stack's results may be far off because 0.2% of the carriers leaked into the film. Try fewer carriers or a smaller smearing width. If the film atoms closest to the channel are conducting, move dielectric_boundary past them."]}}, "bulk_crystal": {"method": "The dielectric response of the film's bulk crystal in r²SCAN+rVV10, along the film's normal, at 0 K and in a fixed cell", "program": "our DFT code", "known_error": "Against measurements, the electronic value was 5% too high on average (41 crystals). The static one was a median of 5% off (43), but up to 60% too high where a mode is soft, and over three times too high in rutile.", "pressure_at_this_lattice_GPa": 0.2, "static_permittivity": 10.5, "electronic_permittivity": 3.95}, "structure": {"about": "As relaxed above. The first 120 atoms are the film's.", "cell_in_the_plane_A": [[8.198, 0.0], [0.0, 8.198]], "symbols": "Cl La O O La Cl Cl La O O La Cl Cl La O O La Cl Cl La O O La Cl Cl La O O La Cl Cl La O O La Cl Cl La O O La Cl Cl La O O La Cl Cl La O O La Cl Cl La O O La Cl Cl La O O La Cl Cl La O O La Cl Cl La O O La Cl Cl La O O La Cl Cl La O O La Cl Cl La O O La Cl Cl La O O La Cl Cl La O O La Cl Cl La O O La Cl Cl La O O La Cl Nb Nb Nb Nb Nb Nb Nb Nb Nb Nb Nb Nb Nb Nb Nb Nb Nb Nb Nb Nb Nb Nb Nb Nb Nb Nb Nb Nb Nb Nb Nb Nb Nb Nb Nb Nb Nb Nb Nb Nb Nb Nb Nb Nb Nb", "positions_A": "2.05 0.00 50.47; 0.00 2.05 49.08; 0.00 0.00 47.86; 2.05 2.05 47.86; 2.05 0.00 46.65; 0.00 2.05 45.32; 2.05 0.00 43.51; 0.00 2.05 42.17; 0.00 0.00 40.96; 2.05 2.05 40.96; 2.05 0.00 39.75; 0.00 2.05 38.41; 2.05 0.00 36.60; 0.00 2.05 35.27; 0.00 0.00 34.06; 2.05 2.05 34.06; 2.05 0.00 32.84; 0.00 2.05 31.51; 2.05 0.00 29.70; 0.00 2.05 28.37; 0.00 0.00 27.15; 2.05 2.05 27.15; 2.05 0.00 25.94; 0.00 2.04 24.61; 2.06 0.01 22.80; 8.19 2.04 21.46; 8.19 0.01 20.27; 2.05 2.05 20.20; 2.05 -0.01 19.04; 8.13 1.76 17.45; 2.05 4.10 50.47; 0.00 6.14 49.08; 0.00 4.10 47.86; 2.05 6.14 47.86; 2.05 4.10 46.65; 0.00 6.14 45.32; 2.05 4.10 43.51; 0.00 6.14 42.17; 0.00 4.10 40.96; 2.05 6.14 40.96; 2.05 4.10 39.75; 0.00 6.14 38.41; 2.05 4.10 36.60; 0.00 6.14 35.27; 0.00 4.10 34.06; 2.05 6.14 34.06; 2.05 4.10 32.84; 0.00 6.14 31.51; 2.05 4.10 29.70; 0.01 6.14 28.37; 0.00 4.10 27.15; 2.05 6.14 27.15; 2.05 4.09 25.94; 0.00 6.15 24.60; 2.05 4.08 22.80; 0.01 6.15 21.48; 8.20 4.07 20.24; 2.05 6.14 20.31; 2.06 4.10 19.04; 0.11 6.16 17.88; 6.15 0.00 50.47; 4.10 2.05 49.08; 4.10 0.00 47.86; 6.15 2.05 47.86; 6.15 0.00 46.65; 4.10 2.05 45.32; 6.15 0.00 43.51; 4.10 2.05 42.17; 4.10 0.00 40.96; 6.15 2.05 40.96; 6.15 0.00 39.75; 4.10 2.05 38.41; 6.15 0.00 36.60; 4.10 2.05 35.27; 4.10 0.00 34.06; 6.15 2.05 34.06; 6.15 0.00 32.84; 4.10 2.05 31.51; 6.15 0.00 29.70; 4.10 2.05 28.37; 4.10 0.00 27.15; 6.15 2.05 27.16; 6.15 0.00 25.94; 4.11 2.05 24.61; 6.15 0.01 22.79; 4.11 2.05 21.46; 4.11 0.02 20.24; 6.15 2.05 20.18; 6.14 8.16 19.03; 4.18 2.34 17.45; 6.15 4.10 50.47; 4.10 6.14 49.08; 4.10 4.10 47.86; 6.15 6.14 47.86; 6.15 4.10 46.65; 4.10 6.14 45.32; 6.15 4.10 43.51; 4.10 6.14 42.17; 4.10 4.10 40.96; 6.15 6.14 40.96; 6.15 4.10 39.75; 4.10 6.14 38.41; 6.15 4.10 36.60; 4.10 6.14 35.27; 4.10 4.10 34.06; 6.15 6.14 34.06; 6.15 4.10 32.84; 4.10 6.14 31.51; 6.15 4.10 29.70; 4.10 6.14 28.37; 4.10 4.10 27.15; 6.15 6.14 27.15; 6.15 4.09 25.94; 4.10 6.14 24.60; 6.16 4.08 22.79; 4.10 6.14 21.48; 4.11 4.08 20.27; 6.15 6.14 20.27; 6.17 4.13 19.03; 3.99 6.12 17.88; 4.79 6.14 6.00; 3.88 4.78 8.27; 4.78 6.15 10.67; 3.85 4.78 13.07; 4.81 6.13 15.44; 5.70 3.41 6.00; 4.79 2.05 8.27; 5.69 3.41 10.66; 4.78 2.04 13.05; 5.69 3.44 15.31; 2.05 6.14 6.00; 1.14 4.78 8.27; 2.05 6.14 10.66; 1.12 4.82 13.06; 2.05 6.14 15.48; 2.97 3.41 6.00; 2.05 2.05 8.27; 2.96 3.41 10.67; 2.05 2.05 13.04; 2.88 3.42 15.32; 3.88 0.68 6.00; 2.97 7.51 8.27; 3.88 0.69 10.66; 2.99 7.47 13.06; 3.89 0.66 15.41; 7.52 6.14 6.00; 6.61 4.78 8.27; 7.53 6.14 10.67; 6.61 4.79 13.03; 7.50 6.16 15.44; 0.23 3.41 6.00; 7.52 2.05 8.27; 0.23 3.40 10.66; 7.52 2.06 13.05; 0.22 3.43 15.41; 1.14 0.68 6.00; 0.23 7.51 8.27; 1.15 0.68 10.67; 0.25 7.51 13.07; 1.23 0.67 15.32; 6.61 0.68 6.00; 5.70 7.51 8.27; 6.61 0.68 10.66; 5.70 7.50 13.03; 6.61 0.65 15.31"}, "run_times": ["structure search with the learned potential PET-MAD and D3 (165 atoms): 185 s on 16 vCPUs (AMD EPYC).", "r²SCAN+rVV10 relaxation of the stack in our DFT code (165 atoms): 657 s on 16 vCPUs (AMD EPYC).", "r²SCAN+rVV10 gating of the stack with frozen ions in our DFT code (165 atoms): 1,266 s on 16 vCPUs (AMD EPYC).", "r²SCAN+rVV10 gating of the stack with relaxed ions in our DFT code (165 atoms): 2,332 s on 32 vCPUs (AMD EPYC).", "r²SCAN+rVV10 dielectric response of the bulk crystal in our DFT code (6 atoms): 34 s on 16 vCPUs (AMD EPYC)."]}